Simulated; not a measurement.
{"formula": "Bi6WO12", "space_group": "R-3", "property": "doping limits", "method": {"name": "r²SCAN+rVV10 supercells of the charged native defects, at one k-point, corrected for their size, and set against HSE06's band edges", "program": "VASP 6.6.1, with our DFT code for the band edges and the permittivity, and pydefect 0.10.1 for the correction", "known_error": "Where two crystals' limits differed by 0.75 eV or more, the one with the lower value had reached the higher measured carrier density in 26 of 26 p-type pairs, mostly against three oxides, and 36 of 47 n-type ones, and in wide gaps the limits can be too hopeful by 0.7 eV or more."}, "notes": ["The limits are from vacancies of Bi, W and O; the vacancy of a whole WO₆ ion; interstitial Bi, W and O; the antisites O on Bi, O on W, Bi on O, W on O, W on Bi and Bi on W. Net charges are in brackets, with any spin. With its electrons paired, each is taken at its usual charges, or, if it has none, at growing charges of both signs, up to one that is too great for it, and beyond 4 only as far as its ions' full charges lead. Unpaired electrons are tried where one of those states has a level for them. A listed state needn't be the defect's stable one anywhere in the gap, and at a high charge may include carriers that the host traps beside it. No molecular ion was calculated as an interstitial. The supercell has 76 atoms, and its images lie 10.4 Å apart. There, at one mean-value k-point, away from Γ, VASP relaxed 114 defect structures with PBEsol, and then, with r²SCAN+rVV10, each defect's best at each charge that it held. A relaxation stops, often at its first step in the second functional, once it is predicted to gain under 4 meV more in the first or 8 meV in the second, and that gain is counted. One that runs out of steps may have up to 50 meV left. The size correction (after Kumagai and Oba) uses a static permittivity of 37 to 82 by axis.", "A limit is the Fermi level at which the first of these native defects costs nothing, and says nothing of whether a dopant dissolves or is shallow.", "The remaining notes are on the crystal's structure and ground state.", "Without spin–orbit coupling, a wide gap in r²SCAN+rVV10 of an oxide of Bi is typically within about 10% of the measured edge of absorption.", "With spin–orbit coupling a gap in r²SCAN+rVV10 is usually too narrow, so it needn't be nearer the real one than the gap without."], "values": {"host_band_gap_eV": 3.33, "p_type_limit_above_valence_band_eV": 0.84, "n_type_limit_below_conduction_band_eV": 1.1, "growth_for_these_limits": "the best for each doping"}, "structure": {"cell": {"a": 10.357, "c": 9.315}, "sites": [["Bi", "18f", 0.0474, 0.2407, 0.6582], ["W", "3a", 0, 0, 0], ["O", "18f", 0.0423, 0.1704, 0.8835], ["O", "18f", 0.0398, 0.2012, 0.3869]], "relaxed_in": "r²SCAN+rVV10", "starting_structure": "a calculated one from the Alexandria database"}, "ground_state": {"method": "r²SCAN+rVV10", "program": "our DFT code", "energy_above_hull_meV_per_atom": 16, "magnetic_order": "none"}, "notes_on_the_results": {"notes": ["Aligned by the mean electrostatic potential, HSE06's valence-band top lies 0.45 eV below r²SCAN+rVV10's, and its conduction-band bottom 0.33 eV above r²SCAN+rVV10's, whose gap is 2.54 eV with the supercell's settings. These values leave out spin–orbit coupling, which narrows the ground state's gap by 0.53 eV. HSE06 can make a gap this wide too narrow, and both limits too hopeful. In our tests the limits were up to 0.7 eV too hopeful in main-group oxides and nitrides, and the gaps fell shortest in salts, while those of titanates and a tantalate were about right. The chemical potentials are bounded by the crystal's competing phases, calculated in our DFT code with r²SCAN+rVV10 at 0 K, and by O₂ at 1000 K and 1 bar, with free energies from CODATA and the NIST-JANAF tables. Any lower form of its own formula is ignored. These energies put the crystal 16 meV per atom above its competing phases of other formulas, which is within the functional's error, so it is taken as level with them, which narrows the chemical potentials' range or fixes them.", "p-type limit: 0.84 eV, counted from the valence-band top into the gap. With the Fermi level there, the O vacancy (2+) costs nothing. This is with chemical potentials, counted from the elements at 0 K, of −1.71 eV for Bi, −7.09 eV for W and −1.10 eV for O, in equilibrium with O₂ gas at 1000 K and 1 bar, solid Bi₂O₃ from the Materials Project and solid Bi₂WO₆ from the Materials Project.", "In that growth, with the Fermi level at the valence-band top, the formation energies, in the order in which the donors would pin it, are −1.68 eV for the O vacancy (2+), −4.85 eV for the WO₆ vacancy (6+), −1.99 eV for W on Bi (3+), −2.92 eV for interstitial W (6+), −2.13 eV for Bi on O (5+), −1.77 eV for interstitial Bi (5+), −2.65 eV for W on O (8+), −1.76 eV for W on O (7+, spin 1/2), −0.97 eV for interstitial W (5+, spin 1/2), −0.54 eV for interstitial Bi (4+, spin 1/2), −0.40 eV for interstitial Bi (3+), −0.35 eV for Bi on O (4+, spin 1/2), −0.07 eV for W on O (6+), 1.84 eV for W on O (5+, spin 1/2), 1.35 eV for Bi on O (3+), 2.73 eV for O on Bi (4+, spin 1/2), 0.71 eV for the O vacancy (+, spin 1/2), 4.09 eV for W on O (4+), 3.44 eV for O on Bi (3+, spin 1), 5.12 eV for O on W (4+), 2.90 eV for Bi on O (2+, spin 1/2), 3.46 eV for O on Bi (2+, spin 1/2), 5.19 eV for W on O (3+, spin 1/2), 5.37 eV for O on W (3+, spin 1/2), 7.15 eV for W on O (2+), 7.23 eV for O on W (2+), 4.32 eV for O on Bi (+), 4.61 eV for Bi on O (+) and 6.76 eV for O on W (+, spin 1/2). Where a defect costs more at a greater charge, by these energies it never takes that charge with the Fermi level in the gap. Around the O vacancy (2+), its 3 nearest Bi (at first 2.16 to 2.56 Å away) move by 0.1 to 0.3 Å outwards.", "n-type limit: 1.10 eV, counted from the conduction-band bottom into the gap. With the Fermi level there, Bi on W (3−) costs nothing. This is with chemical potentials, counted from the elements at 0 K, of 0.00 eV for Bi, −3.66 eV for W and −2.24 eV for O, in equilibrium with elemental Bi, solid Bi₂O₃ from the Materials Project and solid Bi₂WO₆ from the Materials Project.", "In that growth, with the Fermi level at the conduction-band bottom, the formation energies, in the order in which the acceptors would pin it, are −3.31 eV for Bi on W (3−), −1.38 eV for Bi on W (2−, spin 1/2), −5.27 eV for O on W (8−), −3.85 eV for the W vacancy (6−), −1.85 eV for the Bi vacancy (3−), −2.76 eV for O on Bi (5−), −3.41 eV for O on W (7−, spin 1/2), −0.91 eV for interstitial O (2−), −1.87 eV for the W vacancy (5−, spin 1/2), −0.72 eV for O on Bi (4−, spin 1/2), −0.63 eV for O on W (6−), 0.14 eV for Bi on W (−), 1.22 eV for O on W (5−, spin 1/2), 0.68 eV for the Bi vacancy (2−, spin 1/2), 1.38 eV for O on Bi (3−), 1.53 eV for Bi on O (3−), 2.99 eV for O on W (4−), 2.70 eV for Bi on O (2−, spin 1/2), 3.23 eV for O on Bi (2−, spin 1/2), 1.66 eV for interstitial O (−, spin 1/2), 5.13 eV for O on W (3−, spin 1/2), 6.91 eV for W on O (4−), 3.24 eV for Bi on O (−), 7.21 eV for O on W (2−), 7.51 eV for W on O (2−), 5.57 eV for O on Bi (−), 8.33 eV for W on O (−, spin 1/2) and 9.59 eV for O on W (−, spin 1/2). Bi on W (3−) has 6 O at 2.33 Å, where W had 6 O at 1.93 Å.", "W on O (3−) is left out, since it doesn't hold that charge here, and gives electrons to the conduction band or to distant atoms. Whether a defect holds a charge was tested only in PBEsol or r²SCAN, so a state that is left out might be held with the Fermi level between r²SCAN's band edge and HSE06's. A hole or an electron in a wide orbital that is made of a band's own states is taken to move with that band's edge from r²SCAN to HSE06. The formation energies above include that change, which is 0.45 eV for O on Bi (3+, spin 1) and 0.90 eV for O on W (2+)."]}, "run_times": {"this_property": ["Our DFT code, r²SCAN single point, 2 runs (19 atoms): 6 s (54 k-points) and 16 s (162 k-points) on 4 vCPUs (Intel Xeon 6975P-C).", "Our DFT code, r²SCAN single point with band energies, 3 runs (19 atoms): from 12 s (54 k-points, bands at 40 k-points) to 15 s (54 k-points, bands at 47 k-points) on 4 vCPUs, summing to 39 s.", "Our DFT code, HSE06 single point with band energies (19 atoms, 54 k-points, bands at 3 k-points): 2.0 min on 16 vCPUs (AMD EPYC).", "Our DFT code, r²SCAN DFPT Γ-point phonons, permittivity and Born charges with their ground state (19 atoms, 4×4×4 k-mesh, further k-points of its own for the field's response): 67 s on 16 vCPUs (AMD EPYC).", "pydefect, finite-size charge corrections, 173 runs: 2 to 4 s each on 4 vCPUs, summing to 8.2 min.", "Its runs, timed or not, include those on the perfect crystal, and any on an element, but not those behind its hull of competing phases."]}}